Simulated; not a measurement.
{"formula": "Sc4SnBiN", "space_group": "Cmcm", "property": "Bader charges", "method": {"name": "r²SCAN, with Bader's analysis of the density", "program": "our DFT code", "known_error": "In our tests on over 100 crystals, our DFT code's and VASP's mean charges of an element differed by 0.01 e in the median, and by about 0.3 e at most, in perchlorates, where our DFT code's match a calculation with all the electrons."}, "notes": ["A Bader charge is not an oxidation state: in a salt it's usually smaller, and in an alloy it also counts how the atoms share the space.", "Our own script averages the atoms' charges, and gives any maximum of the density on a bond between two like atoms of a non-metal or metalloid to those atoms.", "Electrons between the atoms, as in an electride, count as an atom's unless the density has a maximum there.", "The values leave out spin–orbit coupling."], "caution": "The crystal's structure or ground state is in some doubt; see the notes after the results.", "values": {"mean_charges_e": {"Sc": 1.48, "Sn": -2.09, "Bi": -1.83, "N": -2.02}, "mean_basin_volumes_Å3": {"Sc": 12.2, "Sn": 41.0, "Bi": 41.0, "N": 14.4}}, "structure": {"cell": {"a": 6.194, "b": 15.12, "c": 6.197}, "sites": [["Sc", "4c", 0, 0.0941, 0.25], ["Sc", "4c", 0, 0.4017, 0.25], ["Sc", "8d", 0.25, 0.25, 0], ["Sn", "4c", 0, 0.8945, 0.25], ["Bi", "4c", 0, 0.6021, 0.25], ["N", "4c", 0, 0.2494, 0.25]], "relaxed_in": "r²SCAN", "starting_structure": "a calculated one from the Alexandria database"}, "ground_state": {"method": "r²SCAN", "program": "our DFT code", "energy_above_hull_meV_per_atom": 36, "magnetic_order": "ferromagnetic"}, "notes_on_the_results": {"notes": ["The remaining notes are on the crystal's structure and ground state.", "DFT often gives a metal weak moments that the real one lacks, so this one's may not be real."]}, "run_times": {"this_property": ["Our DFT code, r²SCAN single point with Bader charges (14 atoms, 320 k-points, spin-polarised): 54 s on 16 vCPUs (AMD EPYC)."]}}